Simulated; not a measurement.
{"formula": "RbUBS4", "space_group": "P2_1/m", "property": "electric field gradients and quadrupole couplings", "method": {"name": "r²SCAN", "program": "dft", "known_error": "In our tests on 74 crystals, none a known magnet or with a U, 83 quadrupole couplings lay typically 10% from the measured ones, but small ones can be far off, and in four salts with nearly degenerate d orbitals Fe's Mössbauer splittings were mostly 1.6 to 3 times too large."}, "notes": ["The gradients are for atoms at rest. Vzz is the tensor's principal value of largest size. A coupling is the size of eQVzz/h, for the isotope's tabulated quadrupole moment Q (Stone, IAEA, INDC(NDS)-0833, 2021). A site's number counts its element's sites in the structure's order.", "Spin–orbit coupling is left out, which can move the gradients at and beside U. In our tests it moved some heavy elements' by next to nothing, and Bi's in Bi₂Se₃ by over half.", "The gradients are those of the magnetic state, whose order, uneven filling of the orbitals or slight distortion can give a site a gradient or an asymmetry that the structure's symmetry forbids. Where it makes a site's atoms differ, the largest is given. An NQR line leaves out the hyperfine field of that order, which would split it.", "The remaining notes are on the crystal's structure and ground state.", "A partly filled 5f shell has several states in r²SCAN, and a calculation can end in one that is up to 0.1 eV per atom above the lowest, with another gap and another ranking of the magnetic orders.", "The ground state's moments on uranium are the spins alone, without the orbital moments that spin–orbit coupling brings. The real moments on uranium, and their order, may be quite different, or they may vanish.", "r²SCAN puts the filled 5f levels of uranium too high and the empty ones too low, so the real gap may be much wider than r²SCAN's.", "r²SCAN can choose the wrong magnetic order, or give one to a crystal that really has none."], "caution": "The crystal's structure or ground state is in some doubt; see the notes after the results.", "structure": {"cell": {"a": 6.056, "b": 6.359, "c": 9.057, "beta": 109.59}, "sites": [["Rb", "2e", 0.2106, 0.25, 0.4371], ["U", "2e", 0.6901, 0.25, 0.948], ["B", "2e", 0.1287, 0.25, 0.83], ["S", "2e", 0.1624, 0.25, 0.0534], ["S", "2e", 0.8072, 0.25, 0.6902], ["S", "4f", 0.2944, 0.0067, 0.7928]], "relaxed_in": "r²SCAN", "starting_structure": "a calculated one from the Alexandria database"}, "values": {"sites": {"Rb": {"Vzz_1e21_V_per_m2": 3.63, "asymmetry": 0.31, "isotope": "87Rb", "quadrupole_coupling_size_MHz": 11.7, "highest_NQR_line_MHz": 5.96}, "U": {"Vzz_1e21_V_per_m2": null}, "B": {"Vzz_1e21_V_per_m2": 0.24, "asymmetry": 0.29, "Vzz_axis": "at 61° to its shortest bond (to S)", "isotope": "11B", "quadrupole_coupling_size_MHz": 0.24, "highest_NQR_line_MHz": 0.122}, "S1": {"Vzz_1e21_V_per_m2": 8.16, "asymmetry": 0.15, "isotope": "33S", "quadrupole_coupling_size_MHz": 13.7, "highest_NQR_line_MHz": 6.87}, "S2": {"Vzz_1e21_V_per_m2": 11.0, "asymmetry": 0.26, "isotope": "33S", "quadrupole_coupling_size_MHz": 18.5, "highest_NQR_line_MHz": 9.35}, "S3": {"Vzz_1e21_V_per_m2": 8.24, "asymmetry": 0.14, "isotope": "33S", "quadrupole_coupling_size_MHz": 13.8, "highest_NQR_line_MHz": 6.94}}}, "ground_state": {"method": "r²SCAN", "program": "dft", "energy_above_hull_meV_per_atom": 0, "magnetic_order": "ferromagnetic", "kind_of_order_is_decided_in_this_method": false}, "notes_on_the_results": {"notes": ["In 10²¹ V/m², Vzz comes out as −19.1 (asymmetry 0.13) at U. That isn't given as a value, since the f shell may be partly filled, and this calculation can't be relied on for which of its orbitals are filled.", "By Löwdin's projections, B's p orbital along the axis of Vzz holds 0.76 electrons, and the two across it 0.78 each on average. These counts move charge from anions to cations, so they compare only between sites with like neighbours, and to about 0.03 electron. In our tests an imbalance of under 0.2 electron followed the gradient poorly.", "The remaining notes are on the crystal's structure and ground state.", "The magnetic order is undecided, since the lowest states are too close to rank with confidence."]}, "run_times": {"this_property": ["r²SCAN single point with electric field gradients (14 atoms, 120 k-points, spin-polarised): 44 s on 16 vCPUs (Intel Xeon).", "r²SCAN single point (14 atoms, 120 k-points, spin-polarised): 29 s on 16 vCPUs (Intel Xeon).", "Together these used 19 vCPU-minutes."]}}